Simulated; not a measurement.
{"formula": "GaAl5", "space_group": "P-3m1", "property": "optical response and colour of a metal", "method": {"name": "r²SCAN", "program": "dft", "known_error": "In our tests on 21 metals, its reflectance near 633 nm missed the measured one by 4 percentage points in the median, but by 19 to 28 in copper, TiN and AuAl₂, and in an earlier test by 38 in VN."}, "notes": ["The spectrum is that of independent particles, without local fields or spin–orbit coupling. The free electrons' damping isn't calculated, but taken as 0.1 eV. The transitions between bands are smeared by 0.1 eV, and their lifetimes, which would smooth peaks and dips, are left out.", "A reflectance is a flat surface's at normal incidence, and the colour is that of its mirror reflection in daylight. They and ε are means over polarisations. The film is free-standing and has that mean ε, and the sunlight is AM1.5G. The sphere is far smaller than the wavelength, and a value for a range is a mean over photon energy.", "The lowest plasmon is taken as the first energy at which ε₁ rises through zero with an ε₂ under 2, or under 5 if that zero is sharp. The strongest peak of energy loss can lie far higher. Over 8 eV ε₁ often grazes zero, so the plasmon can be many eV wide, and another zero could have counted. Its energy hasn't been tested against measurement."], "values": {"unscreened_plasma_energy_of_free_electrons_eV": 11.39, "polarisation_of_plasmon_and_onset": "none, as they are those of the mean ε", "lowest_plasmon_eV": 15.39, "interband_onset_eV": null, "reflectance_percent": {"450 nm": 91, "550 nm": 90, "633 nm": 89, "650 nm": 88}, "permittivity_at_633_nm": {"ε1": -57, "ε2": 31}, "interband_ε2": {"0.5 eV": 217, "0.75 eV": 80, "1 eV": 34, "1.25 eV": 22, "1.5 eV": 31, "2 eV": 27, "3 eV": 6.7, "5 eV": 1.3}, "plasmonic_quality_−ε1/ε2_at_633_nm": 1.9, "colour_CIELAB": {"L*": 96, "a*": 0, "b*": -1, "C*": 1}, "sunlight_absorbed_by_an_opaque_piece_percent": 9, "daylight_through_a_10_nm_film_percent": 7, "width_of_hyperbolic_range_eV": 0.0, "absorption_of_a_small_sphere_in_water_um2_per_um3": {"400 to 700 nm": 2.5, "700 to 1350 nm": 0.87}, "mean_interband_ε2_from_800_to_2500_nm": 60}, "structure": {"cell": {"a": 2.856, "c": 13.675}, "sites": [["Ga", "1a", 0, 0, 0], ["Al", "1b", 0, 0, 0.5], ["Al", "2d", "1/3", "2/3", 0.1675], ["Al", "2d", "1/3", "2/3", 0.6667]], "relaxed_in": "r²SCAN", "starting_structure": "a calculated one from the Alexandria database"}, "ground_state": {"method": "r²SCAN", "program": "dft", "energy_above_hull_meV_per_atom": 33, "magnetic_order": "none"}, "notes_on_the_results": {"notes": ["The free electrons' plasma energy is 11.39 eV (11.4 across c and 11.5 along c). With the transitions between bands, the lowest plasmon lies at 15.39 eV, where the mean ε₁ rises through zero and ε₂, with the free electrons' part, is 0.04.", "Up to 8 eV, the mean ε₂ of the transitions between bands has a local peak of 46 at 1.7 eV. It is already over 1 at 0.3 eV, the lowest energy that is looked at, so no onset is given. A clear window, in which it stays under 1 just above the plasmon, is looked for only where the plasmon lies under 5 eV.", "The absorption of a small sphere of it in water has no strong, clear peak between 0.5 and 5 eV, but rises to 20 μm² per μm³ by 5 eV. The sphere's plasmon needs ε₁ near −3.5 and a small ε₂."]}, "run_times": {"this_property": ["r²SCAN single point with independent-particle optics (6 atoms, 900 k-points, 48 bands, k·p interpolation between the k-points): 92 s on 4 vCPUs (AMD EPYC)."]}}